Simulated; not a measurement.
{"formula": "Ag4SiO4", "space_group": "P4_2/n", "property": "point defect", "of": {"defect": "interstitial H"}, "method": {"name": "DD-RSH-CAM supercell at one k-point, with the atoms held where r²SCAN left them after a search in PBEsol, and corrected for its size", "program": "VASP 6.6.1, with our DFT code for the band gap and the permittivities, and pydefect 0.10.1 for the correction", "known_error": "This sort of defect wasn't checked systematically, but donors' levels deeper than 0.1 eV were 0.4 eV from measured ones on average, and anion vacancies' 0.2 eV."}, "notes": ["Charges from +1 to −1 were calculated, in a supercell of 72 atoms whose images lie 10.5 Å apart. There, at one mean-value k-point, away from Γ, VASP relaxed ten defect structures with PBEsol, and then, with r²SCAN, the best at each charge that the defect held. A relaxation stops, often at its first step in the second functional, once it is predicted to gain under 4 meV more in the first or 8 meV in the second, and that gain is counted. One that runs out of steps may have up to 50 meV left. The size correction (after Kumagai and Oba) uses a static permittivity of 8.6 to 9.1 by axis.", "Only its likeliest places were calculated, so a lower one may have been missed. Only the nearest neighbours are listed, so longer bonds may be left out.", "In our tests on nine oxides of Zn, Cd or main-group metals, DD-RSH-CAM's gap was always wider than the measured one, by 0.7 eV on average. So this gap may be too wide, and levels may lie nearer one edge or both than is given.", "The remaining notes are on the crystal's structure and ground state.", "r²SCAN puts Cu's and Ag's filled d levels too high, so such a compound's gap is typically 0.8 to 1.5 eV too narrow, and can close."], "caution": "Some of these results are doubtful; see the notes after them.", "values": {"host_band_gap_eV": 2.51, "stable_charges": [1, 0], "transition_levels": [{"charges": "+1/0", "above_valence_band_eV": null, "below_conduction_band_eV": null}]}, "structure": {"origin_choice": 2, "cell": {"a": 7.415, "c": 4.758}, "sites": [["Ag", "8g", 0.0733, 0.6389, 0.208], ["Si", "2a", 0.25, 0.25, 0.25], ["O", "8g", 0.0794, 0.1871, 0.0549]], "relaxed_in": "r²SCAN", "starting_structure": "a measured one from the Crystallography Open Database"}, "ground_state": {"method": "r²SCAN", "program": "our DFT code", "energy_above_hull_meV_per_atom": 0, "magnetic_order": "none"}, "notes_on_the_results": {"notes": ["VASP then ran DD-RSH-CAM on three of the defect's structures and on the perfect cell, with the atoms held. Those are the states that were stable in r²SCAN or might become so, and the hybrid hasn't tested any other charge. The valence-band top is the perfect cell's highest level, moved by r²SCAN's step from its k-point to the true top, and the gap of 2.5 eV is DD-RSH-CAM's by our DFT code. DD-RSH-CAM's share of exact exchange falls from 100% at short range to 19% at long range, which is the inverse of the crystal's electronic permittivity, and is half way between at 0.4 Å.", "A carrier that is widely spread in r²SCAN isn't shown to be localised in the hybrid. In so small a cell its exchange with itself and the size correction then make its level too deep, so that isn't settled.", "As the Fermi level rises through the gap, the defect's charge goes from +1 to 0. (+1/0) isn't settled, and came out 1.94 eV above the valence-band top and 0.58 eV below the conduction-band bottom. No negative state was found to be stable in the gap (though the crossing (0/−1) lies only 0.24 eV inside the conduction band).", "Counting from the valence-band top, the study from r²SCAN's energies, in HSE06's gap of 1.8 eV, has (+1/0) at 1.56 eV; (0/−1) at 1.77 eV. That puts (+1/0) 0.29 eV and (0/−1) 0.08 eV below HSE06's conduction-band bottom.", "At a charge of +1, it has 1 O at 1.00 Å. At a charge of 0, with one unpaired electron and 65% of the atoms' spin on four Ag and two O, it has 1 O at 1.00 Å."]}, "run_times": {"this_property": ["Our DFT code, r²SCAN DFPT permittivity and Born charges with their ground state (18 atoms, 90 k-points, further k-points of its own for the field's response): 2.4 min on 4 vCPUs (Intel Xeon 6975P-C).", "Our DFT code, RPA@r²SCAN dielectric matrix at one q-point with its ground state (18 atoms, 2 k-points, 1,091 empty bands, 150 eV screening cutoff): 13 s on 16 vCPUs (AMD EPYC).", "Our DFT code, DD-RSH-CAM single point (18 atoms, 54 k-points): 77 s on 16 vCPUs (Intel Xeon).", "Our DFT code, DD-RSH-CAM's screened stand-in single point with band energies (18 atoms, 54 k-points, bands at 2 k-points): 1.8 min on 16 vCPUs (AMD EPYC).", "Our DFT code, r²SCAN single point (18 atoms, 45 k-points): 9 s on 4 vCPUs (AMD EPYC).", "Our DFT code, HSE06 single point with band energies (18 atoms, 54 k-points, bands at 2 k-points): 82 s on 16 vCPUs (AMD EPYC).", "Our DFT code, r²SCAN single point with band energies (18 atoms, 64 k-points, bands at 4 k-points): 10 s on 4 vCPUs (AMD EPYC).", "Our DFT code, r²SCAN DFPT Γ-point phonons, permittivity and Born charges with their ground state (18 atoms, 90 k-points, further k-points of its own for the field's response): 4.6 min on 4 vCPUs (Intel Xeon 6975P-C).", "pydefect, finite-size charge corrections, 12 runs: 2 to 3 s each on 4 vCPUs, summing to 26 s.", "Its runs, timed or not, include those on the perfect crystal, and the semilocal search for the defect's structures."]}}